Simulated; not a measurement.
{"formula": "KCaPSe4", "space_group": "P2_1/m", "property": "band gap", "method": {"name": "HSE06, without phonons or spin–orbit coupling, but for the values that name the coupling", "program": "dft", "known_error": "In our tests on 150 semiconductors to which it gave 1 to 4 eV, HSE06 missed the measured gap by 0.3 eV on average, and was up to about 1 eV too narrow in ionic ones."}, "notes": ["Coordinates of k are in the reciprocal axes of the conventional cell."], "structure": {"cell": {"a": 6.74, "b": 6.91, "c": 8.762, "beta": 107.46}, "sites": [["K", "2e", 0.2602, 0.25, 0.0642], ["Ca", "2e", 0.2359, 0.25, 0.5528], ["P", "2e", 0.7912, 0.25, 0.6844], ["Se", "2e", 0.5979, 0.25, 0.8463], ["Se", "2e", 0.6028, 0.25, 0.4313], ["Se", "4f", 0.0025, 0.5017, 0.7288]], "relaxed_in": "r²SCAN+rVV10", "starting_structure": "a calculated one from the Alexandria database"}, "values": {"band_gap_eV": 2.46, "gap_type": "indirect", "valence_top_at": "Γ", "conduction_bottom_at": "zone-boundary point k = (0.5, 0, 0)", "least_direct_gap_eV": 2.59, "least_direct_gap_at": "zone-boundary point k = (0.5, 0, 0)", "band_gap_with_spin_orbit_eV": 2.45}, "ground_state": {"method": "r²SCAN+rVV10", "program": "dft", "energy_above_hull_meV_per_atom": 3, "band_gap_eV": 1.88, "magnetic_order": "none"}, "notes_on_the_results": {"notes": ["The gap with spin–orbit coupling is HSE06's, less the 0.01 eV that the coupling takes from the gap in r²SCAN on this structure."]}, "run_times": {"this_property": ["HSE06 single point with band energies (14 atoms, 24 k-points, bands at 4 k-points): 14 s on 16 vCPUs (AMD EPYC).", "r²SCAN single point, 2 runs (14 atoms): 12 s (24 k-points) and 26 s (96 k-points) on 4 vCPUs (Intel Xeon).", "r²SCAN single point with band energies (14 atoms, 24 k-points, bands at 84 k-points): 11 s on 16 vCPUs (AMD EPYC).", "r²SCAN single point with band energies, 2 runs (14 atoms, 24 k-points): 14 s (bands at 10 k-points) and 24 s (bands at 32 k-points) on 4 vCPUs (Intel Xeon).", "r²SCAN+SOC single point with band energies (14 atoms, 24 k-points, with a search for the band edges over many further k-points): 19 s on 16 vCPUs (Intel Xeon).", "Together these used 17 vCPU-minutes.", "Of these, the runs added for a study of the band edges with spin–orbit coupling (methods run: r²SCAN, r²SCAN+SOC) used 13 vCPU-minutes.", "A calculation may also rest on runs that weren't added for it."]}}